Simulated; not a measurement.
{"formula": "RbAg3Zn4F12", "space_group": "Im-3", "property": "refractive index and optical absorption", "method": {"name": "r²SCAN by independent particles, moved to HSE06's gap, without excitons, local fields, phonons or spin–orbit coupling", "program": "dft", "known_error": "In our tests on 54 crystals with direct gaps over 1.2 eV, it missed the refractive index measured below the gap by 3% on average, while Abbe numbers were about a quarter too high, and absorption near the edge was often only half the measured."}, "notes": ["The onsets share the error of HSE06's gap. In our tests on 80 compounds of Cu or Ag, HSE06 missed the measured gap by 0.35 eV on average, and was usually too narrow.", "The remaining notes are on the crystal's structure and ground state.", "r²SCAN puts Cu's and Ag's filled d levels too high, so such a compound's gap is typically 1 to 2 eV too narrow, and can close."], "caution": "Some of these results are doubtful; see the notes after them.", "values": {"refractive_index_at_long_wavelengths": 1.61, "electronic_permittivity": 2.58, "refractive_index_at_589_nm": 1.62, "abbe_number": 61, "onset_of_direct_absorption_at_1_per_μm_eV": 4.88, "onset_above_band_gap_eV": 1.03, "onset_of_direct_absorption_at_10_per_μm_eV": 6.82, "direct_absorption_at_589_nm_per_μm": 0, "efficiency_of_an_ideal_solar_cell_0.5_μm_thick_by_direct_absorption_percent": 0.0}, "structure": {"cell": {"a": 7.993}, "sites": [["Rb", "2a", 0, 0, 0], ["Ag", "6b", 0, 0.5, 0.5], ["Zn", "8c", 0.25, 0.25, 0.25], ["F", "24g", 0, 0.2176, 0.2834]], "relaxed_in": "r²SCAN", "starting_structure": "a calculated one from the Alexandria database"}, "ground_state": {"method": "r²SCAN", "program": "dft", "energy_above_hull_meV_per_atom": 4, "magnetic_order": "none"}, "notes_on_the_results": {"notes": ["Every transition is moved up by 1.55 eV, which makes the least direct gap 3.84 eV, as in HSE06. That is also its band gap.", "The transition across r²SCAN's least direct gap, at Γ, is forbidden or nearly so: its Kane energy 2|p|²/m is under 0.01 eV. The first transition at that point whose mean Kane energy is 1 eV or more lies 2.88 eV higher.", "Direct absorption that is under 1 per μm, but can still matter in a thick piece, begins at the least direct gap of 3.84 eV.", "Up to 11 eV, the mean ε₂, smoothed by 0.1 eV, has a peak of 1.2 at 8.2 eV.", "Spin–orbit coupling, which is left out, narrows the band gap by 0.07 eV, and may move the onsets by as much."]}, "run_times": {"this_property": ["HSE06 single point (20 atoms, 32 k-points): 9 s on 16 vCPUs (AMD EPYC).", "r²SCAN single point with independent-particle optics (20 atoms, 4×4×4 k-mesh, 156 bands, k·p interpolation between the k-points): 23 s on 4 vCPUs (AMD EPYC).", "r²SCAN single point with independent-particle optics (20 atoms, 4×4×4 k-mesh, 1 k-point for the optics, 29 empty bands): 8 s on 4 vCPUs (AMD EPYC).", "Together these used 4.5 vCPU-minutes."]}}